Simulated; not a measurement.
{"formula": "WO3", "space_group": "P-1", "property": "point defect", "of": {"defect": "interstitial Li"}, "method": {"name": "r²SCAN supercell at one k-point, searched from several starting structures in PBEsol, corrected for its size, and set against HSE06's band edges", "program": "VASP 6.6.1, with our DFT code for the band edges and the permittivity, and pydefect 0.10.1 for the correction", "known_error": "This sort of defect wasn't checked systematically, but donors' levels deeper than 0.1 eV were 0.4 eV from measured ones on average, and anion vacancies' 0.6 eV; formation energies were 0.5 eV off for Schottky and Frenkel pairs, nearly all in halides, and a like calculation of neutral oxygen vacancies was 0.8 eV off."}, "notes": ["Charges from +1 to −1 were calculated, in a supercell of 64 atoms whose images lie 10.5 Å apart. There, at one mean-value k-point, away from Γ, VASP relaxed nine defect structures with PBEsol, and then, with r²SCAN, the best at each charge that the defect held. A relaxation stops, often at its first step in the second functional, once it is predicted to gain under 4 meV more in the first or 8 meV in the second, and that gain is counted. One that runs out of steps may have up to 50 meV left. The size correction (after Kumagai and Oba) uses a static permittivity of 11 to 79 by axis.", "Only its likeliest places were calculated, so a lower one may have been missed. Only the nearest neighbours are listed, so longer bonds may be left out. In such a compound of W, HSE06's gap may be too wide as well as too narrow, and the levels' depths err with it. The edges' error also passes into the formation energies of charged states, and of those with a shallow or localised carrier.", "The remaining notes are on the crystal's structure and ground state.", "The gap in r²SCAN is typically 20 to 30% too narrow, by our tests."], "values": {"host_band_gap_eV": 2.97, "stable_charges": [1, 0], "transition_levels": [{"charges": "+1/0", "above_valence_band_eV": 2.96, "below_conduction_band_eV": 0.01, "kind": "shallow donor"}], "formation_energy_with_fermi_level_at_valence_band_top_eV": {"+1": -2.65, "0": 0.31}, "formation_energy_with_fermi_level_in_mid_gap_eV": -1.16, "growth_for_these_energies": {"favours_the_defect": "most", "chemical_potentials_from_elements_at_0_K_eV": {"Li": -2.71}, "in_equilibrium_with": ["solid W₉O₂₆ (structure by analogy)", "solid Li₂W₂O₇ from the Materials Project"]}}, "structure": {"cell": {"a": 7.361, "b": 7.525, "c": 7.734, "alpha": 89.02, "beta": 89.31, "gamma": 89.33}, "sites": [["W", "2i", 0.2429, 0.022, 0.284], ["W", "2i", 0.2488, 0.5244, 0.2167], ["W", "2i", 0.2514, 0.5292, 0.7192], ["W", "2i", 0.257, 0.0267, 0.7815], ["O", "2i", -0.0001, 0.9667, 0.2828], ["O", "2i", 0.0019, 0.4663, 0.7805], ["O", "2i", 0.2178, 0.5351, 0.4947], ["O", "2i", 0.2154, 0.0342, 1.0052], ["O", "2i", 0.2169, 0.2586, 0.276], ["O", "2i", 0.214, 0.7588, 0.7693], ["O", "2i", 0.2855, 0.7589, 0.2246], ["O", "2i", 0.2835, 0.2585, 0.731], ["O", "2i", 0.2823, 0.488, 0.9947], ["O", "2i", 0.2843, 0.9871, 0.5054], ["O", "2i", 0.4979, 0.4655, 0.282], ["O", "2i", 0.4996, 0.0331, 0.2153]], "relaxed_in": "r²SCAN", "starting_structure": "a measured one from the Crystallography Open Database"}, "ground_state": {"method": "r²SCAN", "program": "our DFT code", "energy_above_hull_meV_per_atom": 0, "magnetic_order": "none"}, "notes_on_the_results": {"notes": ["Aligned by the mean electrostatic potential, HSE06's valence-band top lies 0.68 eV below r²SCAN's, and its conduction-band bottom 0.29 eV above r²SCAN's, whose gap is 2.00 eV with the supercell's settings. These values leave out spin–orbit coupling, which narrows the ground state's gap by 0.05 eV. Unless it is said below, a deep level stays put while those edges move, so its depth changes by that edge's shift.", "The level (+1/0) is shallow: no deeper state of its electron was found by a search that began in PBEsol, and a hydrogen-like model with a calculated band mass of 0.52 free-electron masses binds it by under 0.01 eV.", "At a charge of +1, it has 6 O at 2.13 to 2.57 Å.", "From its element at 0 K, whatever else that would form, it costs 2.71 eV less.", "O₂ is taken as no richer than at 1000 K and 1 bar, and all else is at 0 K. With the Fermi level less than 2.65 eV above the valence-band top its energy is below zero, so it would form until it had pushed the Fermi level back."]}, "run_times": {"this_property": ["Our DFT code, r²SCAN single point (32 atoms, 3×3×3 k-mesh): 17 s on 4 vCPUs (Intel Xeon 6975P-C).", "Our DFT code, HSE06 single point (32 atoms, 3×3×3 k-mesh): 2.1 min on 32 vCPUs (AMD EPYC).", "Our DFT code, r²SCAN single point with band energies (32 atoms, 48 k-points, bands at 4 k-points): 31 s on 16 vCPUs (Intel Xeon).", "Our DFT code, r²SCAN DFPT Γ-point phonons, permittivity and Born charges with their ground state (32 atoms, 36 k-points, further k-points of its own for the field's response): 4.0 min on 16 vCPUs (AMD EPYC).", "pydefect, finite-size charge corrections, 11 runs: 2 to 3 s each on 4 vCPUs (AMD EPYC), summing to 23 s.", "Its runs, timed or not, include those on the perfect crystal, and any on an element, but not those behind its hull of competing phases."]}}